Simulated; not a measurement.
{"formula": "CrN", "space_group": "Cmcm", "property": "band gap", "method": {"name": "HSE06, without phonons or spin–orbit coupling", "program": "dft", "known_error": "In our tests on 44 magnetic insulators of 3d metals, HSE06 missed the measured gap, mostly an edge of absorption, by 0.7 eV on average, and was usually too wide."}, "notes": ["Whether the gap is direct is judged in the zone of the magnetic cell, which is 4 times as large as the crystal's primitive cell and folds its bands.", "HSE06 can open a false gap in a magnetic chalcogenide, pnictide or intermetallic compound of V, Cr, Fe, Co or Ni that is really a metal, or make a real gap far too wide: in one of our tests three times the measured one.", "The remaining notes are on the crystal's structure and ground state.", "The crystal's structure is within 0.1 Å of space group P6_3/mmc.", "r²SCAN can choose the wrong magnetic order, or give one to a crystal that really has none."], "caution": "The crystal's structure or ground state is in some doubt; see the notes after the results.", "values": {"band_gap_eV": 2.46, "gap_type": "direct", "least_direct_gap_eV": 2.46}, "structure": {"cell": {"a": 2.844, "b": 4.992, "c": 4.983}, "sites": [["Cr", "4a", 0, 0, 0], ["N", "4c", 0, 0.3297, 0.25]], "relaxed_in": "r²SCAN", "starting_structure": "a calculated one from the Open Quantum Materials Database"}, "ground_state": {"method": "r²SCAN", "program": "dft", "energy_above_hull_meV_per_atom": 22, "band_gap_eV": 1.25, "magnetic_order": "antiferromagnetic"}, "notes_on_the_results": {"notes": ["The remaining notes are on the crystal's structure and ground state.", "The crystal's relaxation began in space group Pnma with 8 atoms in the primitive cell, and ended within 0.03 Å of the higher symmetry of space group Cmcm.", "The crystal lies 22 meV per atom above another structure of this formula, a measured one (COD 9016422) in space group Fm-3m.", "In its magnetic order, a distortion shifts atoms by up to 0.06 Å, which is averaged out in the structure that is given."]}, "run_times": {"this_property": ["HSE06 single point with band energies (16 atoms, 54 k-points, bands at 11 k-points, spin-polarised): 32 s on 16 vCPUs (AMD EPYC)."]}}